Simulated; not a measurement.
{"formula": "K2PbSc2O6", "space_group": "C2/m", "property": "effective masses", "method": {"name": "r²SCAN without spin–orbit coupling or phonons, as the bare bands' conductivity masses, averaged over each edge's carriers at 300 K", "program": "The DFT code and BoltzTraP2 26.3.1", "known_error": "We have no test on bands as narrow as its holes', whose masses depend strongly on the functional, and whose real carriers often hop as small polarons, while in our tests the electrons' masses of 12 semiconductors were 8% off HSE06's."}, "notes": ["A carrier's mass is the harmonic mean over directions.", "The distance to the next band is the least at one k-point, among the states within 0.1 eV of the edge.", "Coordinates of k are in the reciprocal axes of the conventional cell.", "The remaining notes are on the crystal's structure and ground state.", "The gap in r²SCAN is typically 20 to 30% too narrow, by our tests."], "caution": "Some of these results are doubtful; see the notes after them.", "values": {"electron_mass_mₑ": 0.85, "electron_masses_by_direction_mₑ": {"along b": 0.69, "at 5° from a": 0.73, "at 5° from the normal to the ab plane": 1.4}, "electron_density_of_states_mass_mₑ": 0.83, "effective_density_of_conduction_states_at_300_K_per_cm3": 1.9e+19, "conduction_bottom_at": "Γ", "distance_to_the_next_conduction_band_eV": 2.49, "hole_mass_mₑ": 4.7, "hole_masses_by_direction_mₑ": {"at 6° from a": 3.3, "along b": 4.1, "at 6° from the normal to the ab plane": 12}, "hole_density_of_states_mass_mₑ": 13, "effective_density_of_valence_states_at_300_K_per_cm3": 1.2e+21, "valence_top_at": "zone-boundary point k = (0, 1, 0)", "distance_to_the_next_valence_band_eV": 0.0}, "structure": {"cell": {"a": 5.591, "b": 9.716, "c": 6.55, "beta": 106.59}, "sites": [["K", "4g", 0, 0.1676, 0], ["Pb", "2c", 0, 0, 0.5], ["Sc", "4h", 0, 0.3338, 0.5], ["O", "4i", 0.2781, 0, 0.3265], ["O", "8j", 0.2267, 0.1734, 0.674]], "relaxed_in": "r²SCAN", "starting_structure": "a calculated one from the Alexandria database"}, "ground_state": {"method": "r²SCAN", "program": "dft", "energy_above_hull_meV_per_atom": 34, "magnetic_order": "none"}, "notes_on_the_results": {"notes": ["HSE06 puts the valence top at zone-boundary point k = (0.5, 0.5, −0.5), so the holes' masses may differ from these."]}, "run_times": {"this_property": ["r²SCAN single point with band energies, 5 runs (11 atoms, 4×4×4 k-mesh): from 10 s (bands at 320 k-points) to 18 s (bands at 109 k-points) on 16 vCPUs, summing to 67 s.", "BoltzTraP2, band interpolation and Boltzmann transport (11 atoms, 6 bands, 639 irreducible k-points): 8 s on 4 vCPUs (AMD EPYC).", "Together these used 18 vCPU-minutes."]}}